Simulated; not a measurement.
{"formula": "NaPtO(SO4)", "space_group": "C2/c", "property": "magnetic ground state among collinear orders", "method": {"name": "r²SCAN", "program": "dft", "known_error": "On insulators without a U in our tests, it told rightly whether a magnet has a net moment or is an antiferromagnet in 124 of 135, missed measured ordered moments by 0.4 μB on average, and gave an order to 9 of 22 that really have none. Its competing phases and elements may have used any of our builds. Put on one zero, their energies agreed within 0.13 meV per atom in nine of ten, but about one magnetic run in fifty ended in another state."}, "notes": ["The moments are spins alone, and a site's is that within a sphere whose radius is about 0.4 of its atom's shortest bond.", "The ground state leaves out spin–orbit coupling, which may narrow its gap."], "caution": "Some of these results are doubtful; see the notes after them.", "values": {"magnetic_order": "antiferromagnetic", "kind_of_order_is_decided_in_this_method": true, "net_moment_μB_per_formula_unit": 0.0, "site_moments_μB": {"Pt": [0.14, -0.14]}, "list_of_orders": [{"order": "the ground state's order (spins opposed in all of the Pt–Pt pairs at 3.30 Å and all at 5.75 Å)", "energy_meV_per_magnetic_atom": -21}, {"order": "spins opposed in all of the Pt–Pt pairs at 3.30 Å and none at 5.75 Å", "energy_meV_per_magnetic_atom": -19.6}, {"order": "no moments", "energy_meV_per_magnetic_atom": 0}]}, "structure": {"cell": {"a": 7.348, "b": 8.85, "c": 6.609, "beta": 97.51}, "sites": [["Na", "4e", 0, 0.3717, 0.25], ["Pt", "4a", 0, 0, 0], ["S", "4e", 0, 0.7188, 0.25], ["O", "4e", 0, 0.1046, 0.25], ["O", "8f", 0.104, 0.3722, 0.9074], ["O", "8f", 0.1313, 0.1768, 0.6545]], "relaxed_in": "r²SCAN", "starting_structure": "a calculated one from the Alexandria database"}, "ground_state": {"method": "r²SCAN", "program": "dft", "energy_above_hull_meV_per_atom": 73}, "notes_on_the_results": {"notes": ["By their coarse meshes of k-points, the list's energies can be several meV off.", "Spins are opposed in all of the Pt–Pt pairs at 3.30 Å. The spins form alternating (011) layers, 2.6 Å apart.", "This is the lowest state found from nine collinear starts. The list's distances and energies, per Pt, are from rougher runs with fewer k-points, on the structure relaxed from parallel spins. With the full k-points, and relaxed only where that promised a gain, this state lies 7.4 meV per Pt below the state without moments. Relaxing this order promised next to no gain, so its structure is the one to which the parallel start relaxed. In the list, the state at 0 is a metal.", "Its bands and formation energy have no values with spin–orbit coupling, since the further runs for that didn't find the crystal's gap again, even without the coupling.", "The sizes of their spin moments in μB with the coupling, and in brackets without it, are: Pt 0.17 (0.20).", "In r²SCAN, a gap as narrow as this crystal's is often half the real one, or less."]}}